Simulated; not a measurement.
{"formula": "NaInNpBr6", "space_group": "P-31c", "property": "band gap", "method": {"name": "HSE06, without phonons or spin–orbit coupling", "program": "dft", "known_error": "We have no test on such magnets, and in our tests on four magnetic dioxides of actinides HSE06 missed the measured gap by 0.3 eV on average."}, "notes": ["The least direct gap is taken within one spin.", "HSE06's band edges were sought on its k-mesh, at points where the ground state's bands lie at or near their edges, and where its own levels pointed to a narrower gap. So a place that symmetry doesn't fix is usually taken from those bands, and is only rough.", "Spin–orbit coupling, which is left out, splits a partly filled f shell, and may change this gap markedly.", "Coordinates of k are in the reciprocal axes of the conventional cell.", "The remaining notes are on the crystal's structure and ground state.", "A partly filled 5f shell has several states in r²SCAN, and a calculation can end in one that is up to 0.1 eV per atom above the lowest, with another gap and another ranking of the magnetic orders.", "The ground state's moments on neptunium are the spins alone, without the orbital moments that spin–orbit coupling brings. The real moments on neptunium, and their order, may be quite different, or they may vanish.", "r²SCAN puts the filled 5f levels of neptunium too high and the empty ones too low, so the real gap may be much wider than r²SCAN's, as it was by 1.5 to 2 eV in our tests of three dioxides.", "r²SCAN+rVV10 can choose the wrong magnetic order, or give one to a crystal that really has none."], "caution": "The crystal's structure or ground state is in some doubt; see the notes after the results.", "structure": {"cell": {"a": 7.363, "c": 13.378}, "sites": [["Na", "2c", "1/3", "2/3", 0.25], ["In", "2b", 0, 0, 0], ["Np", "2d", "2/3", "1/3", 0.25], ["Br", "12i", 0.0162, 0.3703, 0.63]], "relaxed_in": "r²SCAN+rVV10", "starting_structure": "a calculated one from the Alexandria database"}, "values": {"band_gap_eV": 1.43, "gap_type": "between opposite spins", "valence_top_at": "Γ", "conduction_bottom_at": "near k = (0.35, 0.31, 0.44)", "least_direct_gap_eV": 1.64, "least_direct_gap_at": "Γ", "band_gap_with_spin_orbit_eV": null}, "ground_state": {"method": "r²SCAN+rVV10", "program": "dft", "energy_above_hull_meV_per_atom": 107, "band_gap_eV": 0.72, "band_gap_with_spin_orbit_eV": 0.69, "magnetic_order": "ferromagnetic", "kind_of_order_is_decided_in_this_method": false}, "notes_on_the_results": {"notes": ["The valence top is in the minority spin, and the conduction bottom in the other.", "HSE06 with spin–orbit coupling isn't set up here for magnets. The change that the coupling makes in r²SCAN+rVV10 would leave a gap of 1.41 eV, but what it does to this partly filled shell there needn't hold in HSE06.", "The remaining notes are on the crystal's structure and ground state.", "The magnetic order is undecided, since the lowest states are too close to rank with confidence.", "The gap depends on the order: in r²SCAN+rVV10 and on the same k-points, another state, with opposed spins and no net moment, has a gap that is 0.11 eV wider."]}, "run_times": {"this_property": ["HSE06 single point with band energies (18 atoms, 18 k-points, bands at 4 k-points, spin-polarised): 6.8 min on 16 vCPUs (Intel Xeon).", "HSE06 single point with band energies (18 atoms, 18 k-points, bands at 4 k-points, spin-polarised): 7.8 min on 32 vCPUs (Intel Xeon).", "PBEsol+U single point, 2 runs (18 atoms, 2×2×2 k-mesh, spin-polarised): 31 s to 3.9 min each on 4 vCPUs (Intel Xeon).", "PBEsol+U search for the lowest filling of the orbitals (18 atoms, 2×2×2 k-mesh, spin-polarised, light settings): 2.5 min on 4 vCPUs (Intel Xeon).", "Together these used 6.4 vCPU-hours."]}}